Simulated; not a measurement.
{"formula": "LiBH4", "space_group": "Pnma", "property": "relaxed structure and ground state", "method": {"name": "PBE+D3", "program": "dft", "in_general": "The crystal is relaxed with density functional theory in a plane-wave PAW code, using PBE+D3, with spin. That is PBE, a GGA functional, with the D3(BJ) correction for dispersion forces. DFT starts from a learned potential's guess (PET-MAD or PET-OMat) where that lies near the starting structure, and from the starting structure too where the guess goes far. A few collinear magnetic orders are tried wherever a moment survives, and the relaxation keeps the starting symmetry unless such an order lowers it. All this is at 0 K, for perfectly ordered crystals, without zero-point energy, spin–orbit coupling or a Hubbard U."}, "values": {"volume_Å3_per_atom": 7.96, "density_g_per_cm3": 0.76, "formation_energy_eV_per_atom": -0.35, "band_gap_eV": 6.79, "least_direct_gap_eV": 6.82, "magnetic_order": "none"}, "structure": {"cell": {"a": 6.839, "b": 4.274, "c": 6.535}, "sites": [["Li", "4c", 0.158, 0.25, 0.1107], ["B", "4c", 0.2993, 0.25, 0.4317], ["H", "4c", 0.3981, 0.25, 0.275], ["H", "4c", 0.4056, 0.25, 0.5822], ["H", "8d", 0.193, 0.0207, 0.4305]], "relaxed_in": "PBE+D3", "starting_structure": "a calculated one from the Materials Project", "before_relaxation": {"space_group": "Pnma", "cell": {"a": 6.951, "b": 4.338, "c": 6.62}, "sites": [["Li", "4c", 0.1598, 0.25, 0.1091], ["B", "4c", 0.3035, 0.25, 0.4283], ["H", "4c", 0.3998, 0.25, 0.2741], ["H", "4c", 0.4082, 0.25, 0.5756], ["H", "8d", 0.199, 0.0253, 0.4274]]}}, "notes_on_the_results": {"notes": ["Relaxed LiBH₄: space group Pnma, 24 atoms in the primitive cell, 7.96 Å³ per atom, 0.76 g/cm³", "Neighbours: Li has 9 H at 1.93 to 2.32 Å. B has 4 H (3 at 1.22 and 1 at 1.23 Å). H1 has 1 B at 1.23 Å and 2 Li at 1.93 and 1.96 Å. H2 has 1 B at 1.22 Å and 3 Li (1 at 2.14 and 2 at 2.19 Å). H3 has 1 B at 1.22 Å and 2 Li at 1.94 and 2.32 Å. The shortest Li–B distance is 2.31 Å and Li–Li 3.37 Å.", "Formation energy: −0.350 eV per atom, from bcc Li (space group Im-3m), α-rhombohedral B (space group R-3m) and H₂ molecules.", "Magnetism: no moments survive from a start with parallel spins.", "Band gap (PBE+D3): 6.79 eV, indirect, from Γ to a point near k = (0, 0, 0.2). At their nearest, the two edges' k-points lie 0.19 Å⁻¹ apart. The least direct gap is 6.82 eV, at Γ. Here k is in the reciprocal axes of the conventional cell."]}, "run_times": {"this_calculation": ["PBE+D3 single point, 2 runs (24 atoms): 6 s (48 k-points, spin-polarised) and 6 s (192 k-points) on 4 vCPUs (AMD EPYC).", "PBE+D3 relaxation (24 atoms, 48 k-points, 9 steps): 8 s on 4 vCPUs (AMD EPYC).", "PBE+D3 single point with band energies (24 atoms, 54 k-points, bands at 88 k-points): 5 s on 16 vCPUs (AMD EPYC).", "PBE+D3 single point with band energies (24 atoms, 54 k-points, bands at 11 k-points): 4 s on 4 vCPUs (AMD EPYC).", "s-dftd3, D3 dispersion energies at several volumes (24 atoms): 2 s on 4 vCPUs (Intel Xeon).", "Together these used 3.1 vCPU-minutes."]}}